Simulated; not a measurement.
{"formula": "Ba2NiPt3Sb4", "space_group": "P-4m2", "property": "band gap", "method": {"name": "HSE06, without phonons or spin–orbit coupling", "program": "dft", "known_error": "In our tests HSE06 closed several narrow gaps, of up to 0.3 eV, and an optical one of 0.75 eV. A zero can also be false where the real crystal has a lower symmetry."}, "values": {"band_gap_eV": 0.0, "band_gap_with_spin_orbit_eV": null}, "structure": {"cell": {"a": 4.74, "c": 10.632}, "sites": [["Ba", "2g", 0, 0.5, 0.2428], ["Ni", "1a", 0, 0, 0], ["Pt", "1b", 0.5, 0.5, 0], ["Pt", "2g", 0, 0.5, 0.6221], ["Sb", "1c", 0.5, 0.5, 0.5], ["Sb", "1d", 0, 0, 0.5], ["Sb", "2g", 0, 0.5, 0.8809]], "relaxed_in": "r²SCAN", "starting_structure": "a calculated one from the Alexandria database"}, "ground_state": {"method": "r²SCAN", "program": "dft", "energy_above_hull_meV_per_atom": 22, "band_gap_eV": 0.0, "band_gap_with_spin_orbit_eV": 0.0, "magnetic_order": "none"}, "notes_on_the_results": {"notes": ["HSE06 with spin–orbit coupling wasn't run, since so plain a metal would have no gap with it either."]}, "run_times": {"this_property": ["HSE06 single point with band energies (10 atoms, 64 k-points, bands at 5 k-points): 47 s on 16 vCPUs (AMD EPYC)."]}}